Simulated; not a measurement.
{"formula": "Sc2HfFe", "space_group": "Cmcm", "property": "relaxed structure and formation energy", "method": {"name": "r²SCAN", "program": "dft", "known_error": "On magnetic metals in our tests, it missed measured formation enthalpies by 0.08 eV per atom and volumes by 2% on average. Its competing phases and elements may have used any of our builds. Put on one zero, their energies agreed within 0.13 meV per atom in nine of ten, but about one magnetic run in fifty ended in another state."}, "notes": ["A learned potential took the relaxation's first steps, and DFT finished it. No distortion of lower symmetry was looked for, except any that an order of spins or orbitals brings, so the crystal may be unstable against one.", "The values with spin–orbit coupling rest on a further run, with no atom moved and the spins started along c. All the others leave it out.", "The hull is built from a list of measured and predicted phases of these elements, in the same method. Most of those were relaxed by a learned potential and then loosely by DFT, which in a few left the potential's cell as it was.", "In our tests the cohesive energies of 22 transition metals missed by 0.4 eV per atom on average, and a compound carries its elements' errors in proportion.", "The states at the Fermi level are averaged over about 0.1 eV.", "The formation energy is relative to hcp Sc (ferromagnetic in r²SCAN, unlike the real metal; the moments lower that metal by about 40 meV per Sc atom), hcp Hf and ferromagnetic bcc Fe.", "Our list of phases has no other structure of this formula, so none was compared.", "r²SCAN puts the magnetic metals Cr, Fe and Co too low in energy beside many of their compounds, so one that has been made can seem unstable, most of all where that element is among its competing phases. In our tests, the formation energies of CoSb, Co₂P, Zr₂Co, HfCo₂, FeGe, FeSi and Cr₃Si lay about 0.1 to 0.2 eV per atom above measured ones, but those of Pt's alloys with Cr or Fe (CrPt₃, FePt, FePt₃ and Fe₃Pt) lay about as far below.", "r²SCAN can give a metal moments that are too large, or that the real one lacks, and can choose the wrong order."], "structure": {"cell": {"a": 3.407, "b": 11.068, "c": 8.517}, "sites": [["Sc", "8f", 0, 0.1377, 0.0628], ["Hf", "4c", 0, 0.4337, 0.25], ["Fe", "4c", 0, 0.7615, 0.25]], "relaxed_in": "r²SCAN", "before_relaxation": {"source": "a calculated one from the Alexandria database", "space_group": "Cmcm", "cell": {"a": 3.352, "b": 11.009, "c": 8.552}, "sites": [["Sc", "8f", 0, 0.1394, 0.0662], ["Hf", "4c", 0, 0.431, 0.25], ["Fe", "4c", 0, 0.7632, 0.25]]}}, "values": {"formation_energy_eV_per_atom": 0.031, "energy_above_hull_meV_per_atom": 128, "cohesive_energy_eV_per_atom": 4.74, "band_gap_eV": 0.0, "states_at_fermi_level_per_eV_per_atom": 0.83, "unenhanced_sommerfeld_coefficient_mJ_per_K2_per_mol_of_atoms": 1.96, "density_g_per_cm3": 6.71, "volume_Å3_per_atom": 20.07, "magnetic_order": "antiferromagnetic", "kind_of_order_is_decided_in_this_method": true, "net_moment_μB_per_formula_unit": 0.0, "formation_energy_with_spin_orbit_eV_per_atom": 0.029, "band_gap_with_spin_orbit_eV": 0.0, "states_at_fermi_level_with_spin_orbit_per_eV_per_atom": 0.87, "dimensions_of_bonding": 3, "is_polar": false, "nearest_neighbours_Å": {"Hf–Fe": 2.56, "Sc–Fe": 2.71}, "neighbours": {"Sc": "3 Fe (2 at 2.71 and 1 at 2.89 Å), 6 Sc at 3.19 to 3.41 Å and 4 Hf (2 at 3.25 and 2 at 3.26 Å)", "Hf": "2 Fe at 2.56 Å (84° apart), 8 Sc (4 at 3.25 and 4 at 3.26 Å) and 2 Hf at 3.41 Å", "Fe": "2 Hf at 2.56 Å and 6 Sc (4 at 2.71 and 2 at 2.89 Å)"}, "shortest_distances_of_other_pairs_Å": {"Fe–Fe": 3.41}, "lowest_mixture_of_other_formulas": [{"formula": "Sc", "share_of_atoms": 0.475}, {"formula": "HfFe2", "space_group": "Fd-3m", "share_of_atoms": 0.375, "formation_energy_eV_per_atom": -0.256, "structure_is_from": "the Materials Project"}, {"formula": "ScHf5", "space_group": "P-62m", "share_of_atoms": 0.15, "formation_energy_eV_per_atom": -0.006, "structure_is_from": "the Materials Project"}], "energy_above_that_mixture_meV_per_atom": 128}, "run_times": {"relaxation_and_ground_state": ["The learned potential PET-OMat, first guess at the structure, which DFT may not use (8 atoms): 11 s on 4 vCPUs (AMD EPYC).", "r²SCAN single point, 8 runs (8 atoms): from 21 s (288 k-points, light settings) to 69 s (288 k-points, spin-polarised, light settings) on 4 vCPUs (Intel Xeon), summing to 5.8 min.", "r²SCAN single point, 14 runs (spin-polarised): from 12 s (16 atoms, 144 k-points, light settings) to 2.0 min (32 atoms, 72 k-points, light settings) on 16 vCPUs, summing to 7.1 min.", "r²SCAN relaxation, 2 runs (8 atoms, 288 k-points, spin-polarised): 26 s (6 steps) and 44 s (7 steps) on 16 vCPUs.", "r²SCAN single point with band energies (8 atoms, 576 k-points, bands at 238 k-points, spin-polarised): 31 s on 16 vCPUs (AMD EPYC).", "r²SCAN single point with density of states (8 atoms, 108 k-points, 864-point k-mesh for the density of states, spin-polarised): 14 s on 16 vCPUs (AMD EPYC).", "r²SCAN+SOC single point with density of states (8 atoms, 108 k-points, 864-point k-mesh for the density of states): 1.9 min on 16 vCPUs (Intel Xeon).", "Together these used 3.3 vCPU-hours."]}}